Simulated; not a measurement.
{"formula": "Rb4PtO2", "space_group": "R-3m", "property": "refractive index and optical absorption", "method": {"name": "r²SCAN+rVV10 by independent particles, moved to HSE06's gap, without excitons, local fields, phonons or spin–orbit coupling", "program": "dft", "known_error": "In our tests on 54 crystals with direct gaps over 1.2 eV, it missed the refractive index measured below the gap by 3% on average, while Abbe numbers were about a quarter too high, and absorption near the edge was often only half the measured."}, "notes": ["If p, d or f levels of Pt form a band edge, spin–orbit coupling mixes them, which can brighten a weak or forbidden transition, though not one that parity forbids.", "The onsets share the error of HSE06's gap. We have no test on such crystals, and in our tests on nine compounds of Pd, Pt or Ir without moments, none an oxide, fluoride or chloride, HSE06 missed the measured gap by 0.3 eV on average, either way.", "The remaining notes are on the crystal's structure and ground state.", "In our tests on compounds of Rh, Ir, Pd, Pt or Au with oxygen or a halogen, the gap in r²SCAN+rVV10 was typically 30 to 50% narrower than HSE06's, which may itself be too wide.", "With spin–orbit coupling a gap in r²SCAN+rVV10 is usually too narrow, so it needn't be nearer the real one than the gap without."], "caution": "Some of these results are doubtful; see the notes after them.", "structure": {"cell": {"a": 5.111, "c": 22.211}, "sites": [["Rb", "6c", 0, 0, 0.2128], ["Rb", "6c", 0, 0, 0.3914], ["Pt", "3a", 0, 0, 0], ["O", "6c", 0, 0, 0.0933]], "relaxed_in": "r²SCAN+rVV10", "starting_structure": "a calculated one from the Alexandria database"}, "values": {"refractive_index_at_long_wavelengths": 2.05, "electronic_permittivity": 4.21, "refractive_index_at_589_nm": 2.23, "refractive_index_at_589_nm_by_polarisation": {"across c": 2.19, "along c": 2.3}, "birefringence_at_long_wavelengths": 0.068, "birefringence_at_589_nm": 0.106, "abbe_number": null, "onset_of_direct_absorption_at_1_per_μm_eV": 2.39, "onset_above_band_gap_eV": 0.18, "onset_of_direct_absorption_at_10_per_μm_eV": 2.74, "direct_absorption_at_589_nm_per_μm": 0, "efficiency_of_an_ideal_solar_cell_0.5_μm_thick_by_direct_absorption_percent": 13.7}, "ground_state": {"method": "r²SCAN+rVV10", "program": "dft", "energy_above_hull_meV_per_atom": 47, "magnetic_order": "none"}, "notes_on_the_results": {"notes": ["Every transition is moved up by 0.96 eV, which makes the least direct gap 2.27 eV, as in HSE06. The band gap in HSE06 is 2.20 eV, and without phonons nothing is absorbed between the two.", "The transition across r²SCAN+rVV10's least direct gap, at Γ, is forbidden or nearly so: its Kane energy 2|p|²/m is under 0.01 eV. The first transition at that point whose mean Kane energy is 1 eV or more lies 2.40 eV higher.", "The polarisations' onsets lie close together: their spread, from where one reaches 1 per μm to where all do, is 0.02 eV.", "Up to 9 eV, the mean ε₂, smoothed by 0.1 eV, has 7 peaks, of which the lowest in energy and the most prominent are 2.1 at 2.8 eV, 2.6 at 3.4 eV, 5.7 at 5.0 eV and 3.7 at 8.2 eV.", "The mean index rises by 0.2679 from 656 to 486 nm, for an Abbe number of 4.6, which doesn't count, since the crystal absorbs at or near those wavelengths.", "Sunlight (AM1.5G) offers 10.6 mA/cm² above the band gap of 2.20 eV, of which a film 500 nm thick on a mirror, with no reflection at its front, absorbs 7.9 by direct transitions. With only the radiative loss of a perfect absorber with that gap, a film's efficiency would be 13.7%.", "Spin–orbit coupling, which is left out, narrows the least direct gap by 0.21 eV, and may move the onsets by as much. The absorption at 589 nm could then be much stronger."]}, "run_times": {"this_property": ["HSE06 single point with band energies (7 atoms, 108 k-points, bands at 2 k-points): 8 s on 16 vCPUs (AMD EPYC).", "r²SCAN+rVV10 single point with independent-particle optics (7 atoms, 108 k-points, 70 bands, k·p interpolation between the k-points): 25 s on 4 vCPUs (Intel Xeon).", "r²SCAN+rVV10 single point with independent-particle optics (7 atoms, 108 k-points, 1 k-point for the optics, 16 empty bands): 18 s on 4 vCPUs (Intel Xeon).", "Together these used 5.0 vCPU-minutes."]}}